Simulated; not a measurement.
{"formula": "Sr2Ti2As2OF2", "space_group": "I4/mmm", "property": "Bader charges", "method": {"name": "r²SCAN, with Bader's analysis of the density", "program": "our DFT code", "known_error": "In our tests on over 100 crystals, our DFT code's and VASP's mean charges of an element differed by 0.01 e in the median, and by about 0.3 e at most, in perchlorates, where our DFT code's match a calculation with all the electrons."}, "notes": ["A Bader charge is not an oxidation state: in a salt it's usually smaller, and in an alloy it also counts how the atoms share the space.", "Our own script averages the atoms' charges, and gives any maximum of the density on a bond between two like atoms of a non-metal or metalloid to those atoms.", "The remaining notes are on the crystal's structure and ground state.", "r²SCAN can choose the wrong magnetic order, or give one to a crystal that really has none."], "caution": "The crystal's structure or ground state is in some doubt; see the notes after the results.", "values": {"mean_charges_e": {"Sr": 1.61, "Ti": 1.55, "As": -1.6, "O": -1.4, "F": -0.87}, "mean_basin_volumes_Å3": {"Sr": 17.4, "Ti": 10.0, "As": 32.3, "O": 12.4, "F": 14.1}}, "structure": {"cell": {"a": 4.048, "c": 19.505}, "sites": [["Sr", "4e", 0, 0, 0.1774], ["Ti", "4c", 0, 0.5, 0], ["As", "4e", 0, 0, 0.4081], ["O", "2a", 0, 0, 0], ["F", "4d", 0, 0.5, 0.25]], "relaxed_in": "r²SCAN", "starting_structure": "a calculated one from the Materials Project"}, "ground_state": {"method": "r²SCAN", "program": "our DFT code", "energy_above_hull_meV_per_atom": 0, "magnetic_order": "antiferromagnetic"}, "notes_on_the_results": {"notes": ["The remaining notes are on the crystal's structure and ground state.", "In its magnetic order, a distortion shifts atoms by up to 0.03 Å, which is averaged out in the structure that is given.", "Without a U, the gap in r²SCAN of a compound with moments on an open d shell can be several times too narrow."]}, "run_times": {"this_property": ["Our DFT code, r²SCAN single point with Bader charges (36 atoms, 98 k-points, spin-polarised): 2.1 min on 16 vCPUs (AMD EPYC)."]}}